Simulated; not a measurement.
{"formula": "ScTaCoRu", "space_group": "P4mm", "property": "magnetic ground state among collinear orders", "method": {"name": "r²SCAN", "program": "dft", "known_error": "On metals of V to Ni other than oxides and halides in our tests, it told rightly whether a magnet has a net moment or is an antiferromagnet in 82 of 96, made strong magnets' net moments 14% too large on average, and gave moments to 13 of 22 that have no magnetic order. Its competing phases and elements may have used any of our builds. Put on one zero, their energies agreed within 0.13 meV per atom in nine of ten, but about one magnetic run in fifty ended in another state."}, "notes": ["The moments are spins alone, and a site's is that within a sphere whose radius is about 0.4 of its atom's shortest bond.", "The values with spin–orbit coupling rest on a further run, with no atom moved and the spins started along c. All the others leave it out.", "The polarisation is averaged over about 0.1 eV.", "Moments that are too large can reverse the polarisation's sign, as they do in iron.", "r²SCAN puts the magnetic metals Cr, Fe and Co too low in energy beside many of their compounds, so one that has been made can seem unstable, most of all where that element is among its competing phases.", "In our tests r²SCAN made most magnetic metals' net moments too large, a few by over half. A weak moment can be several times too large, and even a large one may not be real."], "caution": "Some of these results are doubtful; see the notes after them.", "structure": {"cell": {"a": 3.133, "c": 6.37}, "sites": [["Sc", "1a", 0, 0, 0], ["Ta", "1a", 0, 0, 0.4914], ["Co", "1b", 0.5, 0.5, 0.2635], ["Ru", "1b", 0.5, 0.5, 0.7279]], "relaxed_in": "r²SCAN", "starting_structure": "a calculated one from the Alexandria database"}, "values": {"magnetic_order": "ferromagnetic", "kind_of_order_is_decided_in_this_method": true, "net_moment_μB_per_formula_unit": 1.1, "magnetisation_T": 0.2, "site_moments_μB": {"Sc": -0.09, "Ta": -0.07, "Co": 1.45, "Ru": 0.07}, "spin_polarisation_at_fermi_level_percent": 73, "with_spin_orbit": {"sizes_of_spin_moments_μB": {"Co": 1.45}, "net_spin_moment_μB_per_formula_unit": 1.1}, "without_it_on_the_same_k_points": {"sizes_of_spin_moments_μB": {"Co": 1.45}, "net_spin_moment_μB_per_formula_unit": 1.11}, "list_of_orders": [{"order": "parallel spins", "energy_meV_per_magnetic_atom": 0}, {"order": "spins opposed in 1/4 of the Co–Co pairs at 3.13 Å, half at 4.43 Å and none at 6.36 Å", "energy_meV_per_magnetic_atom": 11.1}, {"order": "spins opposed in half of the Co–Co pairs at 3.13 Å, half at 4.43 Å and none at 6.36 Å", "energy_meV_per_magnetic_atom": 33}, {"order": "spins opposed in half of the Co–Co pairs at 3.13 Å, all at 4.43 Å and none at 6.36 Å", "energy_meV_per_magnetic_atom": 53}, {"order": "spins opposed in all of the Co–Co pairs at 3.13 Å, none at 4.43 Å and none at 6.36 Å", "energy_meV_per_magnetic_atom": 89}]}, "ground_state": {"method": "r²SCAN", "program": "dft", "energy_above_hull_meV_per_atom": 21}, "notes_on_the_results": {"notes": ["By their coarse meshes of k-points, the list's energies can be several meV off.", "This is the lowest state found from nine collinear starts. The list's distances and energies, per Co, are from rougher runs with fewer k-points, on the structure relaxed from parallel spins. With the two compared states relaxed and with the full k-points, the best other state lies 10.5 meV per Co higher. The best other state turns over less often than the simplest orders do, as with two layers up and two down, or unevenly, as with one spin in four. Against parallel spins, the lowest of the simplest lies at +57 meV per Co with the full k-points. The list leaves out further states, from +60 up."]}}